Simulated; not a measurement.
{"formula": "CH4S", "space_group": "C2/c", "property": "band gap", "method": {"name": "HSE06, without phonons or spin–orbit coupling", "program": "dft", "known_error": "In our tests HSE06 closed several narrow gaps, of up to 0.3 eV, and an optical one of 0.75 eV. A zero can also be false where the real crystal has a lower symmetry."}, "notes": ["The calculation keeps the crystal's symmetry, so it could miss a gap that needs orbitals or charges to order, or atoms to pair."], "caution": "The crystal's structure or ground state is in some doubt; see the notes after the results.", "structure": {"cell": {"a": 7.06, "b": 11.497, "c": 3.539, "beta": 113.65}, "sites": [["C", "4e", 0, 0.1569, 0.25], ["H", "8f", 0.0914, 0.1022, 0.511], ["H", "8f", 0.1024, 0.2114, 0.1636], ["S", "4e", 0, 0.5488, 0.25]], "relaxed_in": "r²SCAN+rVV10", "starting_structure": "a calculated one from the Alexandria database"}, "values": {"band_gap_eV": 0.0}, "ground_state": {"method": "r²SCAN+rVV10", "program": "dft", "energy_above_hull_meV_per_atom": 71, "band_gap_eV": 0.0, "magnetic_order": "none"}, "notes_on_the_results": {"notes": ["The bands touch, cross or nearly do, so any gap is under 0.05 eV.", "The band edges aren't followed once the gap has closed, so how far the bands overlap or have crossed is unknown.", "The remaining notes are on the crystal's structure and ground state.", "The ground state's bands, in r²SCAN+rVV10, touch or overlap only slightly, and that functional can close a real gap."]}, "run_times": {"this_property": ["HSE06 single point with band energies (12 atoms, 128 k-points, bands at 12 k-points): 15 s on 16 vCPUs (Intel Xeon)."]}}